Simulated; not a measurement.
{"formula": "HgCdS2", "space_group": "Pna2_1", "property": "band gap under pressure", "method": {"name": "r²SCAN+rVV10, from cells of slightly less and more volume with the shape and atoms relaxed, at 0 K", "program": "dft", "known_error": "In our tests of r²SCAN on nine mostly stiff crystals without moments, the gap's dE/d ln V was on average 1.0 eV from the measured one and its dE/dP 7 meV per GPa, though a soft crystal's error per GPa can be many times that."}, "notes": ["The slopes leave out spin–orbit coupling, which can change them.", "The remaining notes are on the crystal's structure and ground state.", "Without spin–orbit coupling, a narrow gap in r²SCAN+rVV10 of a compound of Sb, Te, Hg or Tl can be too wide as well as too narrow."], "structure": {"cell": {"a": 7.2, "b": 8.304, "c": 6.777}, "sites": [["Hg", "4a", 0.0834, 0.1245, 0], ["Cd", "4a", 0.0838, 0.6245, 0.0002], ["S", "4a", 0.0821, 0.6237, 0.6261], ["S", "4a", 0.0844, 0.1269, 0.6224]], "relaxed_in": "r²SCAN+rVV10", "starting_structure": "a calculated one from the Alexandria database"}, "values": {"gap_slope_with_pressure_meV_per_GPa": 29.2, "gap_slope_with_log_volume_eV": -1.82, "least_direct_gap_slope_with_log_volume_eV": -1.82, "hydrostatic_bulk_modulus_GPa": 62.2}, "ground_state": {"method": "r²SCAN+rVV10", "program": "dft", "energy_above_hull_meV_per_atom": 25, "band_gap_eV": 0.7, "band_gap_with_spin_orbit_eV": 0.67, "magnetic_order": "none"}, "notes_on_the_results": {"notes": ["With 2% less and more volume (steps of 0.02 in ln V), and the shape and atoms relaxed, the pressure changes by +1.30 and −1.19 GPa, which is a bulk modulus of 62.2 GPa. Each 1% of volume changes a by 0.34%, b by 0.35% and c by 0.31%.", "The r²SCAN+rVV10 gap changes by +36 meV when squeezed and by −37 meV when stretched, so dE/d ln V is −1.82 eV and dE/dP is 29.2 meV per GPa.", "The gap stays direct, so the least direct gap has nearly the same slope."]}, "run_times": {"this_property": ["r²SCAN+rVV10 relaxation in a fixed cell, 6 runs (16 atoms, 96 k-points): from 14 s (1 step) to 34 s (4 steps) on 16 vCPUs (AMD EPYC), summing to 2.5 min.", "r²SCAN+rVV10 single point with band energies, 3 runs (16 atoms, 72 k-points, bands at 30 k-points): 17 to 20 s each on 16 vCPUs (AMD EPYC), summing to 54 s.", "Together these used 54 vCPU-minutes."]}}